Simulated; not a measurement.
{"defect": "interstitial O", "place": "4.5 Å into the amorphous La₂O₃ from interface 2, amorphous La₂O₃ over amorphous SiO₂", "stack": "amorphous La₂O₃ on amorphous SiO₂", "series": ["interstitial O in a stack of amorphous La₂O₃ on amorphous SiO₂, by its depth at interface 2, amorphous La₂O₃ over amorphous SiO₂"], "model": "The clean cell has 195 atoms and is 11.0 × 11.0 Å in the plane. It repeats 13 Å of amorphous La₂O₃ and 13 Å of amorphous SiO₂, with no vacuum. The periodic stack has 13 Å of amorphous La₂O₃ and 13 Å of amorphous SiO₂, with two abrupt interfaces and no hydrogen. Both glasses were melted and quenched together, with walls to keep their cations from mixing, on the learned potential NEP89, and then annealed on the learned potential PET-MAD, while a restraint kept the layers from polarising along the normal. This one was chosen from 8 that r²SCAN relaxed, by their energies, gaps, built-in fields and odd coordinations. r²SCAN aged it by keeping whichever of 280 local disturbances lowered it, and relaxed its atoms and its period at a fixed area. It is one model of many possible local structures.", "method": "Plane-wave PAW DFT in our DFT code, with waves that fade out about a cutoff of 510 eV and end at 561, the one k-point (¼, ¼, ¼) and 0.01 eV of Gaussian smearing. The meta-GGA r²SCAN and the screened hybrid HSE06 each relaxed all the atoms, at a fixed lattice. The learned potential PET-MAD, which knows no charge, relaxed 76 starts near this site and proposed 28 forms. Rough neutral single points, and then the relaxed states' orbitals, suggested which charges could be stable with the Fermi level between about -1.6 and 5.3 eV on HSE06's scale below. No charge past ±4 was tried, nor past ±2 in a cell that differs from the clean one only by an O atom or an added H. r²SCAN relaxed the likeliest forms, and some that were built by rule, with the charge +2, +1, 0, −1 or −2. In each charge that it held, it also relaxed any new form among the lowest two that another learned potential found from those forms and 32 or more distortions. That search had two rounds, whose starts and forms are counted together, repeats included. The second had more and other distortions, and handed up to twice as many forms to r²SCAN. HSE06 relaxed the lowest of them and further starts, with the charge +2, +1, 0, −1 or −2. Each charge's lowest state was then solved again, in every functional, with a free spin and a search for lower electronic states. A charge counts only if it stays at the defect. Its periodic images are removed by this study's own solution of Komsa and Pasquarello's model, with a Gaussian charge and a fitted dipole between layers of calculated permittivity, lined up at the far atoms. As a check, HSE06 relaxed each state again in a cell of twice the area, without that search. A layer's band edges are calculated apart, in the same functional on a k-mesh, and lined up by the potential at its inner atoms. They are the bulk material's, and lack a thin layer's confinement, though a monolayer's are those of the lone sheet. A crystal's have r²SCAN's shift from spin–orbit coupling, which nothing else has, and a glass's lie in the tails of its bands. No energy has vibrations or temperature.", "known_errors": "Against 10 measured levels of dangling bonds at Si and SiC under SiO₂, HSE06 was 0.58 eV off on average (28% of the gap). That failed our check, as it did no better between like cases than predicting no change. On Si its +1/0 levels were on average 0.31 eV too low (28%), and its 0/−1 levels 0.13 eV too high (12%). On SiC those of a C adatom over a second-layer C, which may not be the measured centre, were 2.01 eV too high (62%). Against 46 measured levels of main-group defects in bulk crystals, placed in the middle of such stacks' channels, HSE06 gave a value for 43, and was 0.13 eV off on average (7% of the gap). That missed our marks, but beat predicting no change between like cases. Against 24 measured levels of transition metals placed likewise, HSE06 was 0.18 eV off on average (13% of the gap). That passed our check. Against 9 measured levels in insulators, which are less surely assigned, HSE06 gave a value for 7, and was 0.54 eV off on average (8% of the insulator's calculated gap), mostly too low. That missed our marks, but beat predicting no change between like cases. Against 36 measured valence offsets at insulators, HSE06 was 0.73 eV off on average (36% of their size), mostly too low. That missed our marks, but beat predicting no change between like cases. HSE06's isotropic hyperfine couplings were a median of 22% from 9 measured ones. That missed our marks, but beat predicting no change between like cases. A 4×4 k-mesh moved r²SCAN's formation energies of seven defects by up to 0.03 eV (about 1%) in a stack on Si that is 12 Å wide, and a Si vacancy's by 0.18 eV (about 5%) in one of 11 Å. The search for forms had one round unless the method says two, and it can miss a lower one, above all in a glass. After one round, a harder search put some charge over 0.1 eV lower in r²SCAN in 18 of 70 random defects, by 0.55 eV on average (19% of those formation energies) and up to 1.3. After two, a third round did so in 8 of 50 others, by 0.47 eV on average (23% of those formation energies) and up to 1.0. A state with fewer than two unpaired electrons had our DFT code's light search for lower electronic states, and its standard one lowered none of 180 such states. In 139 defects, VASP's r²SCAN levels on the same structures differed by 0.02 eV on average (0.8% of the first layer's HSE06 gap).", "notes": ["In HSE06 these atoms have left their sites in the clean stack, by up to 1.6 Å: in charge −1 and −2, O81. The energies and levels of such a charge include that rearrangement.", "In HSE06's charge 0, −1 and −2 the stack has rebonded well beyond the defect, and an atom over 5 Å away has moved by over 1 Å. Its energy and levels include that rearrangement.", "In HSE06's charge +2 two separate pairs of anions have bonded to each other (O73–O81 and O193–O196). A neutral interstitial makes one such peroxide, and the second takes the two holes. A level that makes it may be the stack's own, and the search reaches it beside only some defects.", "In HSE06's charge +1 and 0 the added atom has displaced one of the stack's own, which leaves O81 as the interstitial. ", "In HSE06's charge +2, +1, 0, −1 and −2 the atoms that have moved or rebonded reach nearly or right across the cell, so that form may need its own periodic images. ", "A level within about 1 eV of an edge of amorphous La₂O₃ may be that of a carrier which the glass traps by itself, beside the defect.", "In charge +2 it lies 1.5 Å into the amorphous La₂O₃ from interface 2, amorphous La₂O₃ over amorphous SiO₂.", "In charge −1 it lies 1.5 Å into the amorphous La₂O₃ from interface 2, amorphous La₂O₃ over amorphous SiO₂.", "In charge −2 it lies 1.5 Å into the amorphous La₂O₃ from interface 2, amorphous La₂O₃ over amorphous SiO₂."], "conventions": "Edges, levels and orbitals count from each functional's own valence edge of amorphous La₂O₃, where that layer comes nearest to the defect. A formation energy has the Fermi level there, and exchanges atoms with O₂ molecules. Atoms keep their numbers in the clean stack. The near atoms' places count from the defect's centre, with z across the layers. Each is at its periodic image nearest that, so a bond may cross the cell's edge. An IAO charge is an atom's charge in our DFT code's intrinsic atomic orbitals. A distortion includes any shift of whole layers against each other, which so small a cell can exaggerate.", "band_edges_eV": {"HSE06": {"amorphous La₂O₃": {"valence": 0.0, "conduction": 4.72}, "amorphous SiO₂": {"valence": -2.14, "conduction": 5.33}}, "HISS": {"amorphous La₂O₃": {"valence": 0.0, "conduction": 5.35}, "amorphous SiO₂": {"valence": -2.44, "conduction": 6.1}}, "TASK": {"amorphous La₂O₃": {"valence": 0.0, "conduction": 4.85}, "amorphous SiO₂": {"valence": -2.21, "conduction": 6.29}}, "r²SCAN": {"amorphous La₂O₃": {"valence": 0.0, "conduction": 3.73}, "amorphous SiO₂": {"valence": -2.02, "conduction": 4.35}}}, "lowest held charges as the Fermi level rises through the gap of amorphous La₂O₃": {"HSE06": ["+2", "0", "−2"], "HISS": ["+2", "0", "−2"], "TASK": ["+2", "0", "−2"], "r²SCAN": ["+2", "0", "−2"]}, "charge_transition_levels": [{"charges": "+2/+1", "eV": {"HSE06": 1.28, "HISS": 1.67, "TASK": 0.44, "r²SCAN": 0.37}, "against amorphous La₂O₃": {"in the gap": ["HSE06", "HISS", "TASK", "r²SCAN"]}, "in_HSE06": {"both_charges_can_be_the_lowest": false, "mass_weighted_distortion_angstrom_root_u": 5.5, "note": "The two charges differ in their bonds, so the distortion and any relaxation energy include that rebonding, which may have a barrier.", "from the edges of amorphous La₂O₃, eV": {"over_valence": 1.28, "under_conduction": 3.45}, "from the edges of amorphous SiO₂, eV": {"over_valence": 3.42, "under_conduction": 4.05}}}, {"charges": "+2/0", "eV": {"HSE06": 0.9, "HISS": 1.3, "TASK": 0.2, "r²SCAN": 0.18}, "against amorphous La₂O₃": {"in the gap": ["HSE06", "HISS", "TASK", "r²SCAN"]}, "in_HSE06": {"both_charges_can_be_the_lowest": true, "mass_weighted_distortion_angstrom_root_u": 11.0, "note": "The two charges differ in their bonds, so the distortion and any relaxation energy include that rebonding, which may have a barrier.", "from the edges of amorphous La₂O₃, eV": {"over_valence": 0.9, "under_conduction": 3.82}, "from the edges of amorphous SiO₂, eV": {"over_valence": 3.04, "under_conduction": 4.43}}}, {"charges": "+1/0", "eV": {"HSE06": 0.53, "HISS": 0.92, "TASK": -0.05, "r²SCAN": -0.02}, "against amorphous La₂O₃": {"in the gap": ["HSE06", "HISS"], "under the valence edge": ["TASK", "r²SCAN"]}, "in_HSE06": {"both_charges_can_be_the_lowest": false, "mass_weighted_distortion_angstrom_root_u": 6.7, "note": "The two charges differ in their bonds, so the distortion and any relaxation energy include that rebonding, which may have a barrier.", "from the edges of amorphous La₂O₃, eV": {"over_valence": 0.53, "under_conduction": 4.2}, "from the edges of amorphous SiO₂, eV": {"over_valence": 2.67, "under_conduction": 4.8}, "at the fixed atoms of charge +1": {"vertical_level_eV": 2.39, "relaxation_energy_eV": 1.87}}}, {"charges": "0/−1", "eV": {"HSE06": 1.93, "HISS": 2.46, "TASK": 1.33, "r²SCAN": 1.14}, "against amorphous La₂O₃": {"in the gap": ["HSE06", "HISS", "TASK", "r²SCAN"]}, "in_HSE06": {"both_charges_can_be_the_lowest": false, "mass_weighted_distortion_angstrom_root_u": 22.0, "note": "The two charges differ in their bonds, so the distortion and any relaxation energy include that rebonding, which may have a barrier.", "from the edges of amorphous La₂O₃, eV": {"over_valence": 1.93, "under_conduction": 2.79}, "from the edges of amorphous SiO₂, eV": {"over_valence": 4.07, "under_conduction": 3.4}}}, {"charges": "0/−2", "eV": {"HSE06": 1.44, "HISS": 1.9, "TASK": 0.79, "r²SCAN": 0.73}, "against amorphous La₂O₃": {"in the gap": ["HSE06", "HISS", "TASK", "r²SCAN"]}, "in_HSE06": {"both_charges_can_be_the_lowest": true, "mass_weighted_distortion_angstrom_root_u": 20.4, "note": "The two charges differ in their bonds, so the distortion and any relaxation energy include that rebonding, which may have a barrier.", "from the edges of amorphous La₂O₃, eV": {"over_valence": 1.44, "under_conduction": 3.28}, "from the edges of amorphous SiO₂, eV": {"over_valence": 3.58, "under_conduction": 3.89}}}, {"charges": "−1/−2", "eV": {"HSE06": 0.95, "HISS": 1.35, "r²SCAN": 0.33}, "against amorphous La₂O₃": {"in the gap": ["HSE06", "HISS", "TASK", "r²SCAN"]}, "in_HSE06": {"both_charges_can_be_the_lowest": false, "mass_weighted_distortion_angstrom_root_u": 5.2, "note": "The two charges differ in their bonds, so the distortion and any relaxation energy include that rebonding, which may have a barrier.", "from the edges of amorphous La₂O₃, eV": {"over_valence": 0.95, "under_conduction": 3.78}, "from the edges of amorphous SiO₂, eV": {"over_valence": 3.09, "under_conduction": 4.38}, "at the fixed atoms of charge −1": {"vertical_level_eV": 2.82, "relaxation_energy_eV": 1.87}}}], "U = E(q+1) + E(q−1) − 2E(q), in eV, by q": {"+1": {"HSE06": -0.75, "HISS": -0.75, "TASK": -0.48, "r²SCAN": -0.38}, "0": {"HSE06": 1.41, "HISS": 1.54, "TASK": 1.38, "r²SCAN": 1.15}, "−1": {"HSE06": -0.98, "HISS": -1.11, "r²SCAN": -0.81}}, "to_add_to_HSE06's_formation_energies_eV": {"with O from amorphous La₂O₃ that is in equilibrium with the element La": 5.65}, "agreement_of_the_functionals": {"formation_energies_of_one_sign": "5 of 5"}, "run_times": ["r²SCAN relaxation in our DFT code, 2 runs (195 to 196 atoms): 94 to 240 s each on 16 vCPUs (AMD EPYC, Intel Xeon 6975P-C).", "search of the defect's forms with the learned potential PET-MAD, 2 runs (196 atoms): 213 to 252 s each on 16 vCPUs (AMD EPYC, Intel Xeon).", "r²SCAN single point with a search for lower states in our DFT code (195 atoms): 114 s on 16 vCPUs (AMD EPYC).", "r²SCAN rough single points on the proposed forms in our DFT code, 8 runs (196 atoms): 111 to 162 s each on 16 vCPUs (AMD EPYC 9755, Intel Xeon 6975P-C).", "r²SCAN relaxation in our DFT code, 30 runs (195 to 196 atoms): 12 to 23 s each on one H100.", "relaxations with a learned potential, and not DFT, 8 runs (196 atoms): 5 to 17 s each on one shared H100.", "r²SCAN single point with a search for lower states in our DFT code, 7 runs (196 atoms): 11 to 13 s each on one H100.", "HSE06 relaxation in our DFT code (195 atoms): 438 s on 16 vCPUs (AMD EPYC).", "HSE06 single point with a search for lower states in our DFT code (195 atoms): 28 s on one H200.", "HSE06 relaxation in our DFT code, 15 runs (196 to 391 atoms): 17 to 143 s each on one H100.", "HSE06 single point with a search for lower states in our DFT code, 7 runs (196 atoms): 31 to 34 s each on one H100.", "HISS single point with a search for lower states in our DFT code, 5 runs (196 atoms): 43 to 49 s each on one H100.", "HISS single point with a search for lower states in our DFT code (195 atoms): 43 s on one H200.", "TASK single point with a search for lower states in our DFT code, 5 runs (196 atoms): 12 to 13 s each on one H100.", "TASK single point with a search for lower states in our DFT code (195 atoms): 116 s on 16 vCPUs (AMD EPYC)."]}